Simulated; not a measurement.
{"formula": "Li3Y2ScTe6", "space_group": "C2/m", "property": "electric field gradients and quadrupole couplings", "method": {"name": "r²SCAN+rVV10", "program": "dft", "known_error": "In our tests on 74 crystals, 83 quadrupole couplings of various elements lay typically 10% from the measured ones, and within 25% four times in five, though small ones can be far off."}, "notes": ["The gradients are for atoms at rest. Vzz is the tensor's principal value of largest size. A coupling is the size of eQVzz/h, for the isotope's tabulated quadrupole moment Q (Stone, IAEA, INDC(NDS)-0833, 2021). A site's number counts its element's sites in the structure's order.", "Spin–orbit coupling is left out, which can move the gradients at and beside Te. In our tests it moved some heavy elements' by next to nothing, and Bi's in Bi₂Se₃ by over half.", "The remaining notes are on the crystal's structure and ground state.", "Without spin–orbit coupling, a narrow gap in r²SCAN+rVV10 of a compound of Sb, Te, Hg or Tl can be too wide as well as too narrow.", "With spin–orbit coupling a gap in r²SCAN+rVV10 is usually too narrow, so it needn't be nearer the real one than the gap without."], "values": {"sites": {"Li1": {"Vzz_1e21_V_per_m2": 0.028, "asymmetry": 0.23, "isotope": "7Li", "quadrupole_coupling_size_MHz": 0.027, "highest_NQR_line_MHz": 0.014}, "Li2": {"Vzz_1e21_V_per_m2": -0.015, "asymmetry": 0.53, "isotope": "7Li", "quadrupole_coupling_size_MHz": 0.015, "highest_NQR_line_MHz": 0.008}, "Y": {"Vzz_1e21_V_per_m2": -0.34, "asymmetry": 0.45}, "Sc": {"Vzz_1e21_V_per_m2": -0.56, "asymmetry": 0.31, "Vzz_axis": "at 44° to its shortest bond (to Te)", "isotope": "45Sc", "quadrupole_coupling_size_MHz": 2.99, "highest_NQR_line_MHz": 0.634}, "Te1": {"Vzz_1e21_V_per_m2": 3.88, "asymmetry": 0.09}, "Te2": {"Vzz_1e21_V_per_m2": 3.84, "asymmetry": 0.03}}}, "structure": {"cell": {"a": 7.392, "b": 12.804, "c": 7.407, "beta": 109.41}, "sites": [["Li", "2a", 0, 0, 0], ["Li", "4g", 0, 0.3319, 0], ["Y", "4h", 0, 0.1665, 0.5], ["Sc", "2d", 0, 0.5, 0.5], ["Te", "4i", 0.2618, 0, 0.7502], ["Te", "8j", 0.2448, 0.339, 0.7517]], "relaxed_in": "r²SCAN+rVV10", "starting_structure": "a calculated one from the Alexandria database"}, "ground_state": {"method": "r²SCAN+rVV10", "program": "dft", "energy_above_hull_meV_per_atom": 10, "magnetic_order": "none"}, "run_times": {"this_property": ["r²SCAN+rVV10 single point with electric field gradients (12 atoms, 5×5×5 k-mesh): 8 s on 16 vCPUs (AMD EPYC)."]}}